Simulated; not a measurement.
{"formula": "Ba6P3N", "space_group": "R-3", "property": "relaxed structure and formation energy", "method": {"name": "r²SCAN+rVV10", "program": "dft", "known_error": "On compounds with a large volume per atom in our tests, it missed measured formation enthalpies by 0.06 eV per atom and volumes by 1.7% on average. Its competing phases and elements may have used any of our builds. Put on one zero, their energies agreed within 0.13 meV per atom in nine of ten, but about one magnetic run in fifty ended in another state."}, "notes": ["The hull is built from a list of measured and predicted phases of these elements, in the same method. Most of those were relaxed by a learned potential and then loosely by DFT, which in a few left the potential's cell as it was.", "A label such as Ba1 counts that element's sites, in the structure's order.", "The formation energy is relative to bcc Ba, black P (measured enthalpies usually start from red P or else from white P, which lies higher) and N₂ molecules.", "Our list of phases has no other structure of this formula, so none was compared."], "caution": "Some of these results are doubtful; see the notes after them.", "values": {"formation_energy_eV_per_atom": -1.056, "energy_above_hull_meV_per_atom": 70, "cohesive_energy_eV_per_atom": 3.93, "band_gap_eV": 0.91, "gap_is_direct": false, "least_direct_gap_eV": 0.97, "density_g_per_cm3": 4.26, "volume_Å3_per_atom": 36.29, "magnetic_order": "none", "dimensions_of_bonding": 3, "is_polar": false, "nearest_neighbours_Å": {"Ba–N": 2.75, "Ba–P": 3.15}, "neighbours": {"Ba1": "1 N at 2.84 Å and 3 P (1 at 3.16, 1 at 3.21 and 1 at 3.27 Å) [BaNP₃, with angles of 95 to 136°]", "Ba2": "1 N at 2.75 Å, 4 P (3 at 3.15 to 3.37 and 1 at 3.96 Å) and 2 Ba at 3.63 Å [distorted BaNP₄ trigonal bipyramid]", "P": "7 Ba (6 at 3.15 to 3.37 and 1 at 3.96 Å)", "N1": "6 Ba at 2.75 Å", "N2": "6 Ba at 2.84 Å"}, "lowest_mixture_of_other_formulas": [{"formula": "Ba3P2", "space_group": "I-42d", "share_of_atoms": 0.5, "formation_energy_eV_per_atom": -1.259, "structure_is_from": "the Materials Project"}, {"formula": "Ba3PN", "space_group": "P2_1/c", "share_of_atoms": 0.5, "formation_energy_eV_per_atom": -0.992, "structure_is_from": "our own calculations"}], "energy_above_that_mixture_meV_per_atom": 70}, "structure": {"cell": {"a": 13.417, "c": 13.968}, "sites": [["Ba", "18f", 0.0356, 0.1983, 0.3981], ["Ba", "18f", 0.0354, 0.1927, 0.902], ["P", "18f", 0.0531, 0.2714, 0.1773], ["N", "3a", 0, 0, 0], ["N", "3b", 0, 0, 0.5]], "relaxed_in": "r²SCAN+rVV10", "before_relaxation": {"source": "a calculated one from the Alexandria database", "space_group": "R-3", "cell": {"a": 13.298, "c": 15.006}, "sites": [["Ba", "18f", 0.0263, 0.1978, 0.4016], ["Ba", "18f", 0.0324, 0.187, 0.8919], ["P", "18f", 0.0508, 0.2698, 0.1942], ["N", "3a", 0, 0, 0], ["N", "3b", 0, 0, 0.5]]}}, "notes_on_the_results": {"notes": ["DFT reaches this structure both by itself and after a learned potential has taken the relaxation's first steps. No distortion of lower symmetry was looked for, except any that an order of spins or orbitals brings, so the crystal may be unstable against one.", "Through its 3 P and 1 N, Ba1 shares edges with 5 Ba, and corners with 13 Ba (Ba–N/P–Ba 97 to 180°). Through its 4 P and 1 N, Ba2 shares faces with 2 Ba, edges with 5 Ba, and corners with 13 Ba (Ba–P/N–Ba 98 to 180°).", "No moments survive from a start with parallel spins.", "The band gap is indirect, from the zone-boundary point k = (0.5, 0.5, 0) to Γ. The least direct gap lies at Γ. Here k is in the reciprocal axes of the conventional cell.", "At its size, the gap in r²SCAN+rVV10 is typically 20 to 40% too narrow, by our tests, and can be under half the real one."]}, "run_times": {"relaxation_and_ground_state": ["The learned potential PET-MAD, first guess at the structure, which DFT may not use (20 atoms): 28 s on 4 vCPUs (Intel Xeon).", "r²SCAN+rVV10 single point, 2 runs (20 atoms, 3×3×3 k-mesh, spin-polarised): 11 to 13 s each on 16 vCPUs (AMD EPYC).", "r²SCAN+rVV10 relaxation, 4 runs (20 atoms): from 10 s (3×3×3 k-mesh, 2 steps) to 23 s (54 k-points, 7 steps) on 16 vCPUs (AMD EPYC), summing to 63 s.", "r²SCAN+rVV10 single point with band energies, 2 runs (20 atoms, 54 k-points): 15 s (bands at 17 k-points) and 16 s (bands at 33 k-points) on 16 vCPUs (AMD EPYC).", "Together these used 33 vCPU-minutes."]}}